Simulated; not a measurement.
{"formula": "Tc(HF2)F4", "space_group": "P-1", "property": "refractive index and optical absorption", "method": {"name": "r²SCAN+rVV10 by independent particles, moved to HSE06's gap, without excitons, local fields, phonons or spin–orbit coupling", "program": "dft", "known_error": "We have no test on magnets, and in our tests on 54 other crystals with direct gaps over 1.2 eV, it missed the refractive index measured below the gap by 3% on average."}, "notes": ["The onsets share the error of HSE06's gap. In our one test on a magnet of a 4d or 5d metal HSE06's gap was about 2 eV wider than the measured one, and in 44 magnetic insulators of 3d metals it missed by 0.7 eV on average.", "Coordinates of k are in the reciprocal axes of the conventional cell.", "The remaining notes are on the crystal's structure and ground state.", "Without a U, the gap in r²SCAN+rVV10 of a compound with moments on an open d shell can be several times too narrow.", "r²SCAN+rVV10 can choose the wrong magnetic order, or give one to a crystal that really has none."], "caution": "Some of these results are doubtful; see the notes after them.", "values": {"refractive_index_at_long_wavelengths": 1.7, "electronic_permittivity": 2.91, "refractive_index_at_589_nm": 1.76, "refractive_index_at_589_nm_by_polarisation": {"at 34° from a": 1.57, "at 41° from b": 1.84, "at 39° from c": 1.86}, "birefringence_at_long_wavelengths": 0.243, "birefringence_at_589_nm": 0.285, "abbe_number": null, "onset_of_direct_absorption_at_1_per_μm_eV": 2.57, "onset_above_band_gap_eV": 0.06, "onset_of_direct_absorption_at_10_per_μm_eV": 5.41, "direct_absorption_at_589_nm_per_μm": 0, "efficiency_of_an_ideal_solar_cell_0.5_μm_thick_by_direct_absorption_percent": 7.2}, "structure": {"cell": {"a": 4.945, "b": 4.903, "c": 5.052, "alpha": 91.2, "beta": 112.77, "gamma": 119.92}, "sites": [["Tc", "1a", 0, 0, 0], ["H", "1f", 0.5, 0, 0.5], ["F", "2i", 0.1206, 0.376, 0.2286], ["F", "2i", 0.1967, 0.2345, 0.774], ["F", "2i", 0.4536, 0.0658, 0.2782]], "relaxed_in": "r²SCAN+rVV10", "starting_structure": "a calculated one from the Alexandria database"}, "ground_state": {"method": "r²SCAN+rVV10", "program": "dft", "energy_above_hull_meV_per_atom": 0, "magnetic_order": "ferromagnetic", "kind_of_order_is_decided_in_this_method": false}, "notes_on_the_results": {"notes": ["Every transition is moved up by 1.64 eV, which makes the least direct gap 2.51 eV, as in HSE06. That is also its band gap.", "The transition across r²SCAN+rVV10's least direct gap, at the zone-boundary point k = (0, 0.5, 0), is forbidden or nearly so: its Kane energy 2|p|²/m is under 0.01 eV. No transition at that point up to 3.0 eV higher has a mean Kane energy of 1 eV.", "Some polarisation reaches 1 per μm at 2.53 eV, and at 2.72 eV all of them do, a spread of 0.19 eV. The first polarisation lies at 6° from b and the last at 48° from a, 79° apart.", "Up to 10 eV, the mean ε₂, smoothed by 0.1 eV, has 5 peaks, of which the lowest in energy and the most prominent are 0.77 at 2.8 eV, 2.8 at 5.7 eV, 5.5 at 6.7 eV and 1.9 at 9.4 eV.", "The mean index rises by 0.1356 from 656 to 486 nm, for an Abbe number of 5.6, which doesn't count, since the crystal absorbs at or near those wavelengths.", "Sunlight (AM1.5G) offers 6.1 mA/cm² above the band gap of 2.51 eV, of which a film 500 nm thick on a mirror, with no reflection at its front, absorbs 3.6. With only the radiative loss of a perfect absorber with that gap, a film's efficiency would be 7.2%. That is as uncertain as the absorption near the edge.", "The shift exceeds the gap that it corrects, so the strength of the absorption near the edge is uncertain. Where that absorption is strong, the index is uncertain too, even at long wavelengths. In a magnet one shift for all transitions is crude, and those within an ion's own shell, which colour many such crystals, are missing. Local fields would lower the index and the absorption most for light polarised perpendicular to its chains.", "The remaining notes are on the crystal's structure and ground state.", "The magnetic order is undecided, since the lowest states are too close to rank with confidence.", "The gap depends on the order: in r²SCAN+rVV10 and on the same k-points, another state, with opposed spins and no net moment, has a gap that is 0.14 eV wider."]}, "run_times": {"this_property": ["HSE06 single point with band energies (8 atoms, 80 k-points, bands at 4 k-points, spin-polarised): 10 s on 16 vCPUs (AMD EPYC).", "r²SCAN+rVV10 single point with independent-particle optics (8 atoms, 448 k-points, 224-point k-mesh for the optics, 58 bands, k·p interpolation between the k-points, spin-polarised): 29 s on 16 vCPUs (Intel Xeon).", "r²SCAN+rVV10 single point with independent-particle optics (8 atoms, 448 k-points, 1 k-point for the optics, 16 empty bands, spin-polarised): 16 s on 16 vCPUs (AMD EPYC).", "Together these used 15 vCPU-minutes."]}}